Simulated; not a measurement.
{"formula": "CoF2", "space_group": "P4_2/mnm", "property": "magnetic ordering temperature, exchange couplings and magnons", "method": {"name": "r²SCAN+U (U = 2.3 eV on Co) fit to collinear orders' energies, with a classical Monte Carlo", "program": "The DFT code and UppASD 6.0.2", "known_error": "On oxides and fluorides with a U it was mostly too low, and came within a quarter of the measured ordering temperature for 7 of 9 in our first test but only 1 of 11 in a second, where it gave 0.1 to 2 times the measured one, and it was far too high for a ferromagnetic iodide."}, "notes": ["The couplings are from the energies of collinear orders, with the relaxed crystal held. 19 runs were made, in cells of up to 24 atoms. The k-meshes have 32 to 175 points.", "The magnons are from linear spin-wave theory without anisotropy.", "The Curie–Weiss temperature is much rougher than an ordering temperature, and can have the wrong sign where couplings compete.", "A coupling's neighbours are the number of such pairs that an atom of its first site has, on average.", "With the same couplings, quantum spins S would have mean-field and Curie–Weiss temperatures (S + 1)/S times as large as these classical ones.", "With a U the couplings and magnons may still be too strong. Classical spins order too low, which can hide that in the temperature.", "The remaining notes are on the crystal's structure and ground state.", "In our tests on five chlorides and bromides, the gap in r²SCAN with a U was up to 1.5 eV too narrow. We have tested no fluoride, whose gap may be several eV too narrow.", "r²SCAN+U can choose the wrong magnetic order, or give one to a crystal that really has none."], "structure": {"cell": {"a": 4.684, "c": 3.2}, "sites": [["Co", "2a", 0, 0, 0], ["F", "4f", 0.3046, 0.3046, 0]], "relaxed_in": "r²SCAN+U (U = 2.3 eV on Co)", "starting_structure": "a measured one from the Crystallography Open Database"}, "values": {"neel_temperature_K": 28, "mean_field_temperature_K": 40, "curie_weiss_temperature_K": -55, "model_keeps_the_order": true, "magnon_bandwidth_meV": 7.8, "fastest_magnon_speed_km_per_s": 2.6, "slowest_magnon_speed_km_per_s": 1.1, "mean_spins_with_what_they_induce_μB": {"Co": 3.0}, "chief_couplings": [{"pair": "Co–Co", "distance_Å": 3.2, "neighbours": 2, "spins": "parallel", "J_meV": -0.55}, {"pair": "Co–Co", "distance_Å": 3.68, "neighbours": 8, "spins": "opposed", "J_meV": -1.56}, {"pair": "Co–Co", "distance_Å": 5.67, "neighbours": 8, "spins": "parallel", "J_meV": -0.04}, {"pair": "Co–Co", "distance_Å": 5.83, "neighbours": 8, "spins": "opposed", "J_meV": 0.02}, {"pair": "Co–Co", "distance_Å": 6.4, "neighbours": 2, "spins": "parallel", "J_meV": -0.05}, {"pair": "Co–Co", "distance_Å": 6.62, "neighbours": 2, "spins": "parallel", "J_meV": -0.2}]}, "measured": ["The measured magnetic order is antiferromagnetic, at low temperature (quoted by Chatterji et al., arXiv:1301.5788, 2013).", "The measured Néel temperature is 38 K, by inelastic neutron scattering, on a powder (Chatterji et al., arXiv:1301.5788, 2013).", "A real order can be non-collinear, or repeat over a longer distance than any of the few arrangements that are calculated.", "Measured: Curie-Weiss temperature -50 K (tetragonal).", "Measured: Curie-Weiss temperature -50 K (rutile, Curie-Weiss fit above about 50 K).", "Measured: Curie-Weiss temperature -52.7 K (rutile, magnetic susceptibility).", "Measured: Néel temperature 38 K (tetragonal).", "Measured: Néel temperature 37 K (rutile)."], "ground_state": {"method": "r²SCAN+U", "program": "dft", "energy_above_hull_meV_per_atom": 0, "magnetic_order": "antiferromagnetic"}, "notes_on_the_results": {"notes": ["They are fitted to E = −Σ J e·e over pairs of unit vectors, so a positive J favours parallel spins. There are 7 couplings, out to 6.6 Å, which take in those of longer bonds. Of the couplings, 1 is too small to tell from none, and taken as none. The fit misses the energies by 0.02 meV per spin, where those energies span 12 meV per spin.", "All of one atom's couplings add up to: Co +10.4 meV. In such a sum each counts as positive where it favours this order. In the model, parallel spins lie 12 meV per spin above this order, with the structure held.", "In the model this order is stable against every small turn, so no spiral, canting or other order lies lower."]}, "run_times": {"this_property": ["r²SCAN+U single point, 19 runs (spin-polarised): from 6 s (6 atoms, 175 k-points) to 88 s (24 atoms, 32 k-points) on 4 vCPUs (Intel Xeon), summing to 9.6 min.", "UppASD, classical Heisenberg Monte Carlo temperature scan with the model's ground state and spin waves (2 spins and 30 couplings per cell, supercells of some thousands of spins): 22 s on 16 vCPUs (AMD EPYC).", "Together these used 44 vCPU-minutes."]}}